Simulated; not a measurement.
{"formula": "SrCa2In2Ge", "space_group": "Cmcm", "property": "surface energy and work function", "of": {"face": "(1 0 0)", "termination": "SrCa2In2Ge, with SrCa2In2Ge at 2.29 Å beneath it as cut"}, "method": {"name": "r²SCAN on a slab", "program": "dft", "known_error": "In our r²SCAN tests, work functions were 0.2 eV too low on average and up to 0.7 (37 faces of 16 crystals), and five elements' mean surface energies within 21% of measurement; compounds' are untested."}, "notes": ["The surface stress is rough: in our test on one face of a metal, it went from 0.8 to 1.9 N/m with the mesh and the thickness.", "The slab is bare and stoichiometric. A learned potential (PET-OMat) chose its cut and starting positions, from which r²SCAN relaxed it. A reconstruction may have been missed, and no other thickness was tried."], "structure": {"cell": {"a": 4.571, "b": 11.782, "c": 13.56}, "sites": [["Sr", "4c", 0, 0.1554, 0.25], ["Ca", "8f", 0, 0.131, 0.5965], ["In", "8f", 0, 0.4198, 0.5823], ["Ge", "4c", 0, 0.4367, 0.25]], "relaxed_in": "r²SCAN", "starting_structure": "a calculated one from the Materials Project", "slab": {"atoms": 60, "thickness_A": 11.4, "surface_cell": {"a": 11.78, "b": 13.56, "gamma": 90.0}}}, "values": {"surface_energy_J_per_m2": 0.79, "work_function_eV": 3.11, "tensile_surface_stress_averaged_over_directions_N_per_m": 0.3, "outer_atoms_move_out_from_slab_middle_A": {"Sr": 0.1, "Ca": -0.27, "In": 0.09, "Ge": -0.21}}, "ground_state": {"method": "r²SCAN", "program": "dft", "energy_above_hull_meV_per_atom": 60, "magnetic_order": "none"}, "notes_on_the_results": {"notes": ["The cut breaks 10.0 Ca–In (3.38 to 3.39 Å), 5.0 Ca–Ge (3.19 Å), 5.0 Sr–Ca (3.99 Å), 5.0 Sr–In (3.34 Å) and 2.5 Sr–Ge (3.44 Å) bonds per nm², for the two new faces together."]}, "run_times": {"this_property": ["The learned potential PET-OMat, first guess at the structure, which DFT may not use (12 atoms): 10 s on 4 vCPUs (AMD EPYC).", "The learned potential PET-OMat, screening and relaxations of candidate slabs, 3 runs (at most 112 atoms): from 30 s (1 face) to 7.3 min (14 faces) on 16 vCPUs (AMD EPYC), summing to 8.4 min.", "r²SCAN relaxation in a fixed cell, 3 runs (cell with vacuum): from 16 s (12 atoms, 64 k-points, 4 steps) to 70 s (60 atoms, 12 k-points, 6 steps) on 16 vCPUs (AMD EPYC), summing to 1.9 min.", "r²SCAN single point, 6 runs: from 17 s (12 atoms, 144 k-points, cell with vacuum) to 68 s (60 atoms, 20 k-points, cell with vacuum) on 16 vCPUs (AMD EPYC), summing to 3.8 min.", "Together these used 3.8 vCPU-hours.", "These runs were for 3 cuts of its faces together."]}}